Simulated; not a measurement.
{"formula": "Ca2MgPd3Al4", "space_group": "P-4m2", "property": "optical response and colour of a metal", "method": {"name": "r²SCAN", "program": "dft", "known_error": "In our tests on 21 metals, its reflectance near 633 nm missed the measured one by 4 percentage points in the median, but by 19 to 28 in copper, TiN and AuAl₂, and in an earlier test by 38 in VN."}, "notes": ["The spectrum is that of independent particles, without local fields or spin–orbit coupling. The free electrons' damping isn't calculated, but taken as 0.1 eV. The transitions between bands are smeared by 0.1 eV, and their lifetimes, which would smooth peaks and dips, are left out.", "A reflectance is a flat surface's at normal incidence, and the colour is that of its mirror reflection in daylight. They and ε are means over polarisations. The film is free-standing and has that mean ε, and the sunlight is AM1.5G. The sphere is far smaller than the wavelength, and a value for a range is a mean over photon energy. The dip is the lowest clear local minimum from 390 to 750 nm, and its place is only rough.", "The lowest plasmon is taken as the first energy at which ε₁ rises through zero with an ε₂ under 2, or under 5 if that zero is sharp. The strongest peak of energy loss can lie far higher. Over 8 eV ε₁ often grazes zero, so the plasmon can be many eV wide, and another zero could have counted. Its energy hasn't been tested against measurement."], "values": {"unscreened_plasma_energy_of_free_electrons_eV": 5.37, "least_unscreened_plasma_energy_over_polarisations_eV": 3.65, "polarisation_of_plasmon_and_onset": "across c", "lowest_plasmon_eV": 13.06, "interband_onset_eV": null, "reflectance_percent": {"450 nm": 62, "550 nm": 77, "633 nm": 82, "650 nm": 82}, "permittivity_at_633_nm": {"ε1": -15, "ε2": 7.2}, "dip_in_reflectance": {"wavelength_nm": 400, "reflectance_percent": 33}, "interband_ε2": {"0.5 eV": 96, "0.75 eV": 48, "1 eV": 36, "1.25 eV": 24, "1.5 eV": 15, "2 eV": 6.5, "3 eV": 3.6, "5 eV": 4.6}, "plasmonic_quality_−ε1/ε2_at_633_nm": 2.1, "colour_CIELAB": {"L*": 90, "a*": -2, "b*": 13, "C*": 13}, "sunlight_absorbed_by_an_opaque_piece_percent": 23, "daylight_through_a_10_nm_film_percent": 46, "width_of_hyperbolic_range_eV": 0.0, "absorption_of_a_small_sphere_in_water_um2_per_um3": {"400 to 700 nm": 39, "700 to 1350 nm": 2.6}, "mean_interband_ε2_from_800_to_2500_nm": 39}, "structure": {"cell": {"a": 4.164, "c": 11.315}, "sites": [["Ca", "2g", 0, 0.5, 0.2617], ["Mg", "1a", 0, 0, 0], ["Pd", "1b", 0.5, 0.5, 0], ["Pd", "2g", 0, 0.5, 0.6274], ["Al", "1c", 0.5, 0.5, 0.5], ["Al", "1d", 0, 0, 0.5], ["Al", "2g", 0, 0.5, 0.8498]], "relaxed_in": "r²SCAN", "starting_structure": "a calculated one from the Alexandria database"}, "ground_state": {"method": "r²SCAN", "program": "dft", "energy_above_hull_meV_per_atom": 107, "magnetic_order": "none"}, "notes_on_the_results": {"notes": ["The free electrons' plasma energy is 5.37 eV (6.0 across c and 3.6 along c). The plasmon is given for light polarised across c, where the crystal conducts best. With the transitions between bands, the lowest plasmon lies at 13.06 eV, where that polarisation's ε₁ rises through zero and ε₂, with the free electrons' part, is 0.81.", "Up to 8 eV, the mean ε₂ of the transitions between bands has a local peak of 7.4 at 4.0 eV. For light polarised across c, the ε₂ of the transitions between bands is already over 1 at 0.3 eV, the lowest energy that is looked at, so no onset is given. A clear window, in which it stays under 1 just above the plasmon, is looked for only where the plasmon lies under 5 eV.", "Between 0.5 and 5 eV, a small sphere of it in water absorbs with its most prominent peak at 2.84 eV, where its cross-section for each volume is 93 μm² per μm³ and ε is −3.2 + 2.7i for the polarisation that absorbs most. The sphere's plasmon needs ε₁ near −3.5 and a small ε₂.", "From 3.11 eV to 3.98 eV, ε₁ is negative for one polarisation and positive for another. But to count as hyperbolic it has to be larger in size than ε₂ in both, and no such range is 0.05 eV wide. Within that stretch it comes nearest at 3.68 eV, where ε is −1.4 + 5.9i across c and 1.9 + 7.4i along c."]}, "run_times": {"this_property": ["r²SCAN single point with independent-particle optics (10 atoms, 324 k-points, 162-point k-mesh for the optics, 135 bands, k·p interpolation between the k-points): 90 s on 4 vCPUs (AMD EPYC)."]}}